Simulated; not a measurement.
{"formula": "Dy2Zn(SO4)2(TeO3)2", "space_group": "P-1", "property": "quasiparticle band gap", "method": {"name": "G₀W₀ from r²SCAN with our DFT code's correction for the incomplete basis and the self-energy's off-diagonal terms, without phonons or spin–orbit coupling, but for the values that name the coupling", "program": "Our DFT code, with the basis correction and the off-diagonal terms from", "known_error": "In our tests on 8 compounds of Zn, G₀W₀ from r²SCAN with the basis correction and the self-energy's diagonal alone missed 4 measured band gaps by 0.3 eV on average (by 11% in the median) and by 0.6 at worst, and was too wide in 3 and too narrow in 1. It lay from 0.13 eV below to 1.20 eV above the 4 measured optical gaps, which excitons can lower, and differed from them by 18% in the median. Spin–orbit coupling was included in those tests. This record also has the off-diagonal terms, which usually narrow the gaps of Zn's oxides. With them and with spin–orbit coupling, in 3 compounds of Zn, G₀W₀ from r²SCAN missed 3 measured band gaps by 0.2 eV on average (by 9% in the median) and by 0.3 at worst, and was too wide in 2 and too narrow in 1."}, "notes": ["Spin–orbit coupling on Te can narrow the gap by tenths of an eV or more where its p or d states form a band edge, above all a degenerate one.", "Excitons absorb light below this gap: by some tens of meV in a covalent semiconductor, by up to several tenths of an eV in an oxide, and by 1 to 4 eV where molecular ions or separate groups, such as NO₂⁻ or VO₄³⁻, hold them.", "Coordinates of k are in the reciprocal axes of the conventional cell.", "The remaining notes are on the crystal's structure and ground state.", "Dy is calculated as trivalent, with its 4f electrons held in the core, so their moment and levels are left out. Its PAW file is pslibrary's, regenerated with an added f projector that was set by agreement with VASP.", "The ground state's values with spin–orbit coupling are our DFT code's without it, plus the changes that VASP finds in r²SCAN, since our DFT code can't add it with our PAW files that hold 4f electrons in the core."], "values": {"band_gap_eV": 6.87, "gap_type": "indirect", "valence_top_at": "zone-boundary point k = (0, 0, 0.5)", "conduction_bottom_at": "zone-boundary point k = (0.5, −0.5, 0)", "least_direct_gap_eV": 7.05, "least_direct_gap_at": "zone-boundary point k = (0.5, −0.5, 0)", "numerical_error_eV": 0.25, "quasiparticle_weight_at_valence_top": 0.78, "quasiparticle_weight_at_conduction_bottom": 0.83, "gap_between_the_same_states_in_r²SCAN_eV": 4.59, "gap_between_the_same_states_with_bare_exchange_eV": 15.2, "band_gap_with_spin_orbit_eV": 6.83, "least_direct_gap_with_spin_orbit_eV": 7.0}, "structure": {"cell": {"a": 5.246, "b": 7.798, "c": 8.077, "alpha": 64.27, "beta": 73.23, "gamma": 85.52}, "sites": [["Dy", "2i", 0.0782, 0.2515, 0.5175], ["Zn", "1a", 0, 0, 0], ["Te", "2i", 0.4843, 0.7264, 0.1616], ["S", "2i", 0.2394, 0.7534, 0.7491], ["O", "2i", 0.1079, 0.5911, 0.7524], ["O", "2i", 0.1323, 0.7705, 0.9302], ["O", "2i", 0.1784, 0.924, 0.587], ["O", "2i", 0.2491, 0.5601, 0.395], ["O", "2i", 0.2489, 0.9231, 0.1676], ["O", "2i", 0.2789, 0.1937, 0.7473], ["O", "2i", 0.4708, 0.2675, 0.2861]], "relaxed_in": "r²SCAN", "starting_structure": "a calculated one from the Materials Project"}, "ground_state": {"method": "r²SCAN", "program": "our DFT code", "energy_above_hull_meV_per_atom": 0, "band_gap_eV": 4.59, "band_gap_with_spin_orbit_eV": 4.54, "magnetic_order_without_4f_moments": "none"}, "notes_on_the_results": {"notes": ["On 24 k-points, with the screening and the empty bands cut off at 100 eV, G₀W₀'s gap is an unconverged 6.59 eV between the two states that form the edges with the basis correction, but before the bands mix. Extrapolating the mesh, from 12 and 24 points, changes that by −0.01 eV. Our DFT code's own correction for the incomplete basis, taken from two further runs on that finer mesh, one without it and one with it and with the program's own choice of bands and screening cutoff, changes it by +0.41 eV. The self-energy's off-diagonal terms, which let the bands mix, are from one more run on that mesh, and change the gap by −0.13 eV. An edge lies between the mesh's points, where the correction is interpolated. The numerical error is about ±0.25 eV, mostly from the basis. The basis's share of that error isn't measured for this crystal, but is taken as 40% of the correction, and at least 0.25 eV. That of the mixing isn't estimated, and is left out.", "Where r²SCAN mixes Zn's filled 3d levels into the valence top, the off-diagonal terms can undo part of that and raise the top, though no second code has checked by how much.", "The weights Z, the gaps between the same states and any remark on the bands' order are for the states before they mix.", "The compact d levels of Zn converge very slowly with the basis in GW, so where they form a band edge, the gap rests on our DFT code's correction for that basis, and may be off by a few tenths of an eV. Its accuracy isn't established for Zn, where the error may be larger.", "The 4f electrons of Dy are held in the core, so this is the gap between the other bands, and any 4f level inside it is missed.", "The gap with spin–orbit coupling is G₀W₀'s, less the 0.04 eV that the coupling takes from the gap in VASP's r²SCAN on this structure. That is only an estimate. The least direct gap with it is estimated in the same way. The coupling can't be added in our DFT code, since our PAW files with 4f electrons in the core are only scalar-relativistic.", "The quasiparticle equation is linearised, but for the off-diagonal terms' effect, which is the difference between its roots with and without them. The weights Z are from the runs without the basis correction.", "Our DFT code gives the quasiparticle levels and their correction for the basis, and our own scripts extrapolate them in k-points and interpolate them onto a denser mesh of k-points."]}, "run_times": {"this_property": ["Our DFT code, G₀W₀@r²SCAN quasiparticle energies with their ground state, 2 runs (21 atoms, 727 bands, 100 eV screening cutoff): 39 s (12 k-points) and 62 s (24 k-points) on 16 vCPUs (Intel Xeon).", "Our DFT code, r²SCAN single point with band energies (21 atoms, 45 k-points, bands at 14 k-points): 10 s on 16 vCPUs (Intel Xeon).", "Our DFT code, G₀W₀@r²SCAN quasiparticle energies without the basis correction, with their ground state (21 atoms, 24 k-points, 727 bands, 100 eV screening cutoff): 4.8 min on 4 vCPUs (Intel Xeon).", "Our DFT code, G₀W₀@r²SCAN quasiparticle energies with the basis correction, with their ground state (21 atoms, 24 k-points, 471 bands, 101 eV screening cutoff): 5.0 min on 4 vCPUs (Intel Xeon).", "Our DFT code, G₀W₀@r²SCAN quasiparticle energies with the basis correction and off-diagonal terms, with their ground state (21 atoms, 24 k-points, 471 bands, 101 eV screening cutoff): 3.1 min on 4 vCPUs (Intel Xeon).", "Together these used 81 vCPU-minutes."]}}